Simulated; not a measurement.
{"series": "Ions by the loss of F from WOₙF2, in the gas", "what_changes": "the number of O ligands, n", "about": "These values are gathered from the members' own records, and the series may have further members that aren't given here. A pair of members is compared in the methods that have both. The methods disagree on it if two put it in opposite orders, each by more than any stated margin, and it's otherwise too close to tell if one is within that margin. Signs are counted likewise. A percentage is null where the mean size is within the margin. Agreement between methods doesn't show that they're right.", "quantities": [{"quantity": "the threshold at 0 K of dissociative attachment, with the electron on what is lost, in eV", "methods_and_checks": ["A threshold is the least energy that an electron has to bring for the parts at rest, with no barrier or resonance calculated, and a negative one means that the step gives out energy. Single points in PySCF, in a triple-zeta basis with diffuse functions (quadruple zeta for CCSD(T)), on ωB97X-D3(BJ) structures, with a shared spin–orbit shift and, unless the value is vertical, zero-point energy. A member may never have been made. Each ion has the lowest form that any start reached. Other isomers weren't searched for, and may lie lower. Thresholds of attachment aren't checked against measurements."], "members": [{"member": "e⁻ + WF2 → WF + F⁻", "note": "The methods disagree on the spin of WF2: the singlet is lower in r²SCAN-D4, by up to 0.13 eV. The relaxed WF2 is taken as the triplet in every method. The methods disagree on the spin of WF2: the quintet is lower in r²SCAN-D4, by up to 0.09 eV. The relaxed WF2 is taken as the triplet in every method.", "ωB97M-V": 3.27, "PBE0-D3(BJ)": 2.8, "r²SCAN-D4": 2.74, "B2GP-PLYP-D3(BJ)": 3.19, "CCSD(T)": 3.05}, {"member": "e⁻ + WOF2 → WOF + F⁻", "ωB97M-V": 2.87, "PBE0-D3(BJ)": 2.66, "r²SCAN-D4": 2.82, "B2GP-PLYP-D3(BJ)": 2.85, "CCSD(T)": 2.77}, {"member": "e⁻ + WO2F2 → WO2F + F⁻", "ωB97M-V": 2.69, "PBE0-D3(BJ)": 2.75, "r²SCAN-D4": 2.9, "B2GP-PLYP-D3(BJ)": 2.75, "CCSD(T)": 2.67}], "agreement": {"margin": 0.05, "all methods": {"on_each_member's_sign": {"agree": 3, "disagree": 0}, "on_each_pair's_order": {"agree": 0, "disagree": 3}}, "PBE0-D3(BJ) against ωB97M-V": {"on_each_member's_sign": {"agree": 3, "disagree": 0}, "on_each_pair's_order": {"agree": 1, "disagree": 1, "too_close_to_tell": 1}, "mean_difference": -0.207, "mean_absolute_difference_as_percent_of_the_mean_size": 8.4, "mean_absolute_difference_in_changes_between_members_as_percent_of_their_mean_size": 91.4}, "r²SCAN-D4 against ωB97M-V": {"on_each_member's_sign": {"agree": 3, "disagree": 0}, "on_each_pair's_order": {"agree": 0, "disagree": 3}, "mean_difference": -0.123, "mean_absolute_difference_as_percent_of_the_mean_size": 8.9, "mean_absolute_difference_in_changes_between_members_as_percent_of_their_mean_size": 127.6}, "B2GP-PLYP-D3(BJ) against ωB97M-V": {"on_each_member's_sign": {"agree": 3, "disagree": 0}, "on_each_pair's_order": {"agree": 3, "disagree": 0}, "mean_difference": -0.0133, "mean_absolute_difference_as_percent_of_the_mean_size": 1.8, "mean_absolute_difference_in_changes_between_members_as_percent_of_their_mean_size": 24.1}, "CCSD(T) against ωB97M-V": {"on_each_member's_sign": {"agree": 3, "disagree": 0}, "on_each_pair's_order": {"agree": 3, "disagree": 0}, "mean_difference": -0.113, "mean_absolute_difference_as_percent_of_the_mean_size": 3.9, "mean_absolute_difference_in_changes_between_members_as_percent_of_their_mean_size": 34.5}}}, {"quantity": "the threshold at 0 K of dissociative ionisation, in eV", "methods_and_checks": ["A threshold is the least energy that an electron has to bring for the parts at rest, with no barrier or resonance calculated, and a negative one means that the step gives out energy. Single points in PySCF, in a triple-zeta basis with diffuse functions (quadruple zeta for CCSD(T)), on ωB97X-D3(BJ) structures, with a shared spin–orbit shift and, unless the value is vertical, zero-point energy. A member may never have been made. Each ion has the lowest form that any start reached. Other isomers weren't searched for, and may lie lower. The check that follows covers only the members that are marked as within it. On 16 measured thresholds of dissociative ionisation (of halomethanes, three hydrides and three carbonyls), ωB97M-V is off by a mean of 0.25 eV (2.1%), which passes the limit of 3% that was set beforehand, as do its trends."], "members": [{"member": "e⁻ + WF2 → WF⁺ + F + 2 e⁻", "note": "The methods disagree on the spin of WF2: the singlet is lower in r²SCAN-D4, by up to 0.13 eV. The relaxed WF2 is taken as the triplet in every method. The methods disagree on the spin of WF2: the quintet is lower in r²SCAN-D4, by up to 0.09 eV. The relaxed WF2 is taken as the triplet in every method.", "ωB97M-V": 14.58, "PBE0-D3(BJ)": 14.1, "r²SCAN-D4": 14.12, "B2GP-PLYP-D3(BJ)": 14.47, "CCSD(T)": 14.39}, {"member": "e⁻ + WOF2 → WOF⁺ + F + 2 e⁻", "ωB97M-V": 14.99, "PBE0-D3(BJ)": 14.71, "r²SCAN-D4": 14.85, "B2GP-PLYP-D3(BJ)": 14.88, "CCSD(T)": 14.92}, {"member": "e⁻ + WO2F2 → WO2F⁺ + F + 2 e⁻", "ωB97M-V": 15.89, "PBE0-D3(BJ)": 15.77, "r²SCAN-D4": 15.91, "B2GP-PLYP-D3(BJ)": 15.68, "CCSD(T)": 15.73}], "agreement": {"margin": 0.05, "all methods": {"on_each_member's_sign": {"agree": 3, "disagree": 0}, "on_each_pair's_order": {"agree": 3, "disagree": 0}}, "PBE0-D3(BJ) against ωB97M-V": {"on_each_member's_sign": {"agree": 3, "disagree": 0}, "on_each_pair's_order": {"agree": 3, "disagree": 0}, "mean_difference": -0.293, "mean_absolute_difference_as_percent_of_the_mean_size": 1.9, "mean_absolute_difference_in_changes_between_members_as_percent_of_their_mean_size": 27.5}, "r²SCAN-D4 against ωB97M-V": {"on_each_member's_sign": {"agree": 3, "disagree": 0}, "on_each_pair's_order": {"agree": 3, "disagree": 0}, "mean_difference": -0.193, "mean_absolute_difference_as_percent_of_the_mean_size": 1.4, "mean_absolute_difference_in_changes_between_members_as_percent_of_their_mean_size": 36.6}, "B2GP-PLYP-D3(BJ) against ωB97M-V": {"on_each_member's_sign": {"agree": 3, "disagree": 0}, "on_each_pair's_order": {"agree": 3, "disagree": 0}, "mean_difference": -0.143, "mean_absolute_difference_as_percent_of_the_mean_size": 0.9, "mean_absolute_difference_in_changes_between_members_as_percent_of_their_mean_size": 7.6}, "CCSD(T) against ωB97M-V": {"on_each_member's_sign": {"agree": 3, "disagree": 0}, "on_each_pair's_order": {"agree": 3, "disagree": 0}, "mean_difference": -0.14, "mean_absolute_difference_as_percent_of_the_mean_size": 0.9, "mean_absolute_difference_in_changes_between_members_as_percent_of_their_mean_size": 9.2}}}, {"quantity": "the threshold at 0 K of dissociative attachment, with the electron on what remains, in eV", "methods_and_checks": ["A threshold is the least energy that an electron has to bring for the parts at rest, with no barrier or resonance calculated, and a negative one means that the step gives out energy. Single points in PySCF, in a triple-zeta basis with diffuse functions (quadruple zeta for CCSD(T)), on ωB97X-D3(BJ) structures, with a shared spin–orbit shift and, unless the value is vertical, zero-point energy. A member may never have been made. Each ion has the lowest form that any start reached. Other isomers weren't searched for, and may lie lower. Thresholds of attachment aren't checked against measurements."], "members": [{"member": "e⁻ + WF2 → WF⁻ + F", "note": "The methods disagree on the spin of WF2: the singlet is lower in r²SCAN-D4, by up to 0.13 eV. The relaxed WF2 is taken as the triplet in every method. The methods disagree on the spin of WF2: the quintet is lower in r²SCAN-D4, by up to 0.09 eV. The relaxed WF2 is taken as the triplet in every method.", "ωB97M-V": 5.25, "PBE0-D3(BJ)": 4.98, "r²SCAN-D4": 5.05, "B2GP-PLYP-D3(BJ)": 5.3, "CCSD(T)": 5.05}, {"member": "e⁻ + WOF2 → WOF⁻ + F", "note": "The methods disagree on the spin of WOF⁻: the singlet is lower in r²SCAN-D4, by up to 0.08 eV. The relaxed WOF⁻ is taken as the triplet in every method.", "ωB97M-V": 4.28, "PBE0-D3(BJ)": 4.28, "r²SCAN-D4": 4.67, "B2GP-PLYP-D3(BJ)": 4.4, "CCSD(T)": 4.28}, {"member": "e⁻ + WO2F2 → WO2F⁻ + F", "ωB97M-V": 3.42, "PBE0-D3(BJ)": 3.55, "r²SCAN-D4": 3.87, "B2GP-PLYP-D3(BJ)": 3.61, "CCSD(T)": 3.43}], "agreement": {"margin": 0.05, "all methods": {"on_each_member's_sign": {"agree": 3, "disagree": 0}, "on_each_pair's_order": {"agree": 3, "disagree": 0}}, "PBE0-D3(BJ) against ωB97M-V": {"on_each_member's_sign": {"agree": 3, "disagree": 0}, "on_each_pair's_order": {"agree": 3, "disagree": 0}, "mean_difference": -0.0467, "mean_absolute_difference_as_percent_of_the_mean_size": 3.1, "mean_absolute_difference_in_changes_between_members_as_percent_of_their_mean_size": 21.9}, "r²SCAN-D4 against ωB97M-V": {"on_each_member's_sign": {"agree": 3, "disagree": 0}, "on_each_pair's_order": {"agree": 3, "disagree": 0}, "mean_difference": 0.213, "mean_absolute_difference_as_percent_of_the_mean_size": 8.0, "mean_absolute_difference_in_changes_between_members_as_percent_of_their_mean_size": 35.5}, "B2GP-PLYP-D3(BJ) against ωB97M-V": {"on_each_member's_sign": {"agree": 3, "disagree": 0}, "on_each_pair's_order": {"agree": 3, "disagree": 0}, "mean_difference": 0.12, "mean_absolute_difference_as_percent_of_the_mean_size": 2.8, "mean_absolute_difference_in_changes_between_members_as_percent_of_their_mean_size": 7.7}, "CCSD(T) against ωB97M-V": {"on_each_member's_sign": {"agree": 3, "disagree": 0}, "on_each_pair's_order": {"agree": 3, "disagree": 0}, "mean_difference": -0.0633, "mean_absolute_difference_as_percent_of_the_mean_size": 1.6, "mean_absolute_difference_in_changes_between_members_as_percent_of_their_mean_size": 11.5}}}]}